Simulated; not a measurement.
{"formula": "ZnSnP2O7", "space_group": "P-1", "property": "lattice thermal conductivity", "of": {"temperature_K": 600}, "method": {"name": "the phonons' Boltzmann equation with three-phonon, four-phonon and isotope scattering, and wave-like tunnelling between branches, on forces from r²SCAN", "program": "The DFT code, phono3py 4.13 and FourPhonon 1.3, with our own scripts for the force constants", "known_error": "In our tests near 300 K, some in PBEsol, crystals that were too anharmonic for this method or had imaginary modes came out at 0.3 to 4 times the measured value."}, "notes": ["The crystal is taken as perfectly ordered, and any mixing of its elements on one kind of site, as in a solid solution, would usually lower the conductivity, and greatly if their masses differ widely.", "An element's sites are numbered in the order in which the structure lists them.", "Wavevectors q are in the reciprocal axes of the conventional cell.", "The values leave out spin–orbit coupling.", "The remaining notes are on the crystal's structure and ground state.", "The gap in r²SCAN is typically 20 to 30% too narrow, by our tests."], "caution": "Some of these results are doubtful; see the notes after them.", "values": {"conductivity_W_per_m_K": null}, "structure": {"cell": {"a": 6.816, "b": 6.854, "c": 7.269, "alpha": 70.4, "beta": 85.64, "gamma": 73.87}, "sites": [["Zn", "2i", 0.2106, 0.4609, 0.0798], ["Sn", "2i", 0.268, 0.7786, 0.4065], ["P", "2i", 0.1834, 0.3092, 0.7083], ["P", "2i", 0.3653, 0.8359, 0.8269], ["O", "2i", 0.033, 0.28, 0.5862], ["O", "2i", 0.0809, 0.4106, 0.8653], ["O", "2i", 0.2146, 0.834, 0.6846], ["O", "2i", 0.318, 0.0767, 0.8363], ["O", "2i", 0.3329, 0.4303, 0.5905], ["O", "2i", 0.3338, 0.6959, 0.0335], ["O", "2i", 0.413, 0.2179, 0.2352]], "relaxed_in": "r²SCAN", "starting_structure": "a calculated one from the Materials Project"}, "ground_state": {"method": "r²SCAN", "program": "dft", "energy_above_hull_meV_per_atom": 39, "magnetic_order": "none"}, "notes_on_the_results": {"notes": ["The conductivity isn't settled, since at 600 K the calculated widths of its phonons are on average 8.6% of their frequencies, and we trust this perturbation theory only up to 8%. Without four-phonon scattering, whose calculated rates are unsure once they are so high, the mean width would be 5.2%. The fitted force constants give no imaginary phonon.", "The solution itself came to 1.00 W/(m K), as a mean over directions. That and the figures below may be far off, and count as no values. In our tests, crystals that were too anharmonic mostly came out at 0.4 to 0.9 times their measured conductivities, but CuI at 4 times. The force constants were fitted to the forces in 142 randomly displaced supercells, with Born charges found by perturbation theory with r²SCAN.", "By direction, the solution came to 0.90 W/(m K) along a, 1.24 along b and 0.81 along c, and its principal values are 0.77, 0.89 and 1.33. The lowest lies 12° from the normal to a and b.", "The heat capacity is 2.58 MJ/(m³ K). In displacements as large as classical thermal motion's, the cubic forces are 19% of the harmonic ones. The strongest bonds set that figure, which says little of a loosely held atom. Over all the modes, most of which carry little heat, the phonons' widths are on average 8.6% of their frequencies, and would be 5.2% without four-phonon scattering. Four-phonon collisions make 42% of the scattering of those that carry the heat.", "Half of the heat is carried by phonons below 50 cm⁻¹, and nine tenths below 522, in a spectrum that reaches 1220 and whose widest gap runs from 727 to 901. Half is carried by free paths of over 1.8 nm, in modes that hold 1.8% of the heat capacity. Half is carried by phonons that are faster than 1.9 km/s, and half by those that live longer than 1.1 ps. These medians follow whichever modes still carry the heat, so more scattering can raise them.", "By frequency, in steps of 100 cm⁻¹ from zero, the shares of the heat are 69, 10, 5, 2, 2, 3, 0, 1, 0 and 3%, with 5% above 1000. By branch, counted from the lowest at each wavevector, the first 6 carry 21, 19, 14, 5, 4 and 2%, and the other 60 together 35%.", "These are the 8 modes with the largest shares of the heat on this mesh of 343 wavevectors, each with its number of equivalent wavevectors, its frequency, speed and lifetime, and their joint share: branch 1 at q = (0, 0, 1/7), ×2, 12 cm⁻¹, 3.3 km/s, 12 ps, 4.1%; branch 2 at q = (0, 1/7, 1/7), ×2, 27 cm⁻¹, 3.8 km/s, 7.6 ps, 3.6%; branch 1 at q = (0, 1/7, 0), ×2, 18 cm⁻¹, 3.5 km/s, 8.3 ps, 3.4%; branch 2 at q = (0, 1/7, 0), ×2, 21 cm⁻¹, 2.6 km/s, 14 ps, 2.9%; branch 3 at q = (0, 0, 1/7), ×2, 25 cm⁻¹, 3.9 km/s, 4.6 ps, 2.2%; branch 2 at q = (0, 0, 1/7), ×2, 15 cm⁻¹, 4.0 km/s, 4.0 ps, 1.9%; branch 3 at q = (1/7, 0, 0), ×2, 31 cm⁻¹, 4.1 km/s, 2.9 ps, 1.7%; branch 3 at q = (1/7, 0, 1/7), ×2, 36 cm⁻¹, 4.0 km/s, 2.9 ps, 1.3%. The modes nearest Γ also stand for the longer waves that the mesh misses, so their shares, and those of the lowest frequencies, depend on the mesh. The four-phonon rates are sampled at random, so the lifetime and share of a mode that is scattered mostly that way can be far off.", "It would be 46% higher without four-phonon scattering, the same with one isotope of each element, and the same by relaxation times, which treat every collision as resisting the flow. Tunnelling between modes gives 56% of it, or 0.56 W/(m K), which is left out of the shares of the heat above. Our own correction for the longest sound waves, which phono3py's mesh samples poorly, gives 6% of the conductivity. In grains of 100 nm, whose walls scatter every phonon, it is 0.96 W/(m K), or 96% as much. That includes 0.56 W/(m K) of tunnelling, which was calculated again with the walls' scattering added to the modes' widths. Of the heat in those grains, tunnelling aside, half is carried below 57 cm⁻¹ and nine tenths below 566, and the lowest three branches carry 51%. With tunnelling, the conductivity within such a grain is 0.87 W/(m K) along a, 1.19 along b and 0.79 along c. Tunnelling isn't calculated again for the mean values without four-phonon scattering and with one isotope of each element, but is held at 0.56 W/(m K).", "By the fitted force constants, the lowest optical mode at Γ is 50 cm⁻¹, with 40% of its kinetic energy on Sn, 35% on O (11% on O1) and 18% on Zn; and the lowest mode of the waves that double the cell, at q = (1/2, 0, 0), is 26 cm⁻¹, moving the atoms mostly along c, with 48% of its kinetic energy on Sn, 26% on O, 15% on Zn and 10% on P. Under 40 cm⁻¹ the fit can be off by tens of cm⁻¹, and can hide a weak instability. A mode can be low because its atoms are heavy, so these shares needn't show which atom is held most loosely.", "At 600 K its phonons are strongly damped. Heat then also shifts their frequencies, which is left out, and can change the value by a third or more.", "A separate calculation of its harmonic spectrum, by frozen waves, found no imaginary mode at its own wavevectors.", "The remaining notes are on the crystal's structure and ground state.", "Another structure of this formula, one from the Materials Project in space group P2_1/c, lies 7 meV per atom below the crystal."]}, "run_times": {"this_property": ["Drawing of randomly displaced supercells: 4 s on 4 vCPUs (Intel Xeon).", "r²SCAN single point, 110 runs: from 5 s (88 atoms, 4 k-points) to 50 s (110 atoms, 2×2×2 k-mesh) on 16 vCPUs, summing to 28 min.", "r²SCAN single point, 36 runs: from 21 s to 39 s (both of those: 66 atoms, 4 k-points) on 4 vCPUs (Intel Xeon), summing to 16 min.", "r²SCAN DFPT permittivity and Born charges with their ground state (22 atoms, 36 k-points, further k-points of its own for the field's response): 16 s on 16 vCPUs (AMD EPYC).", "phono3py and FourPhonon, phonon Boltzmann transport with three-phonon scattering and randomly sampled four-phonon processes, after a fit of force constants to given forces (22 atoms, 343 three-phonon q-points): 24 min on 16 vCPUs (AMD EPYC).", "Together these used 15 vCPU-hours."]}}